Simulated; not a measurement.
{"property": "capture of carriers at a defect's level", "host": "wurtzite ZnO", "formula": "ZnO", "space_group": "P6_3mc", "defect": "a vacancy of O", "symbol": "v_O", "level": "(+1/0)", "series": ["Capture at the levels of v_O in wurtzite ZnO", "Capture at the (+1/0) level of v_O in wurtzite ZnO, alone and with a neighbouring defect", "Capture at the (+1/0) level of defects on a site of O in wurtzite ZnO", "Capture at the (+1/0) level of a vacancy on an anion's site, in several hosts"], "method": "Every value is calculated by DFT, and not measured, in our plane-wave PAW DFT code. Each is under its method's name: the screened hybrid HSE06; DD-r²SCAN, which is r²SCAN with a share of 1/ε∞ = 0.229 of unscreened exact exchange; the middle-range hybrid HISS; or plain r²SCAN, whose gap is too narrow. The cell has 140 sites, on r²SCAN's lattice, with one mean-value k-point and smooth cutoffs centred on 510 eV (HSE06 and HISS) and 540 eV (DD-r²SCAN and r²SCAN). Each charge's start came from a search of many sites, shapes and spins in r²SCAN and HSE06, on an earlier build. HSE06 relaxed those starts. To find two states that a downhill path joins, one charge's structure is then given the other charge and relaxed. Each method relaxed both states at those spins, and followed each along the line through the minima, with closed shells kept unpolarised. Lower electronic states were searched for at both minima's structures, and not at the other points. The points take a looser SCF tolerance than the default, which moved a test's energy by under 0.2 meV. Where the carrier leaves its orbital on the defect, the difference of the two curves is extended as a straight line. Levels have Kumagai and Oba's correction (Phys. Rev. B 89, 195205), and count from that method's own band edges. The ions beyond the cell are added, as a second vibration that a point charge displaces, to the relaxation energies, Huang–Rhys factors, light, barriers and cross-sections. Cross-sections follow Alkauskas, Yan and Van de Walle (Phys. Rev. B 90, 075202), on each method's anharmonic curves. All take HSE06's electron–phonon coupling with the bands within 26 meV of the edge, uncorrected for the cell's charge, and a point charge's Sommerfeld factor at HSE06's harmonic mean mass. That analysis is by our own code. There is no spin–orbit coupling, dispersion term, vibrational entropy or narrowing of the gap by vibrations.", "lab_check": {"result": "This kind missed most of the marks that were set before it was compared with measurements. Only its levels passed. The figures are HSE06's, mostly for Si, Ge and GaN, and no gate oxide or silicon nitride was checked.", "levels": "Passed in HSE06 and DD-r²SCAN, and missed in the other two. 55 of 57 were found, and missed by 0.13 eV on average (10% of the gap), and by up to 0.67. DD-r²SCAN's missed by 0.13, HISS's by 0.18 and r²SCAN's by 0.28. Differences within a host missed by 0.14 eV, which is 90% of their mean size, though those over 0.2 eV had the right sign in 93% of pairs. The only three in oxides (Ga₂O₃ and ZnO) were all about 0.4 eV too shallow (34 to 71% of their depth). HSE06's gaps of GaN and AlN are 8% too narrow, and the other hybrids' 5 to 16% too wide. Oxides' gaps may be further off.", "relaxation_energies": "Missed. 20 were too large by 0.17 eV on average (53% of the measured mean), as an offset and not a factor, and the other hybrids' were larger still. In GaN about 0.07 eV of that comes from how the measured ones are defined. Changes within a host were good to 28%, and those over 0.1 eV had the right sign in 96% of pairs. Ten phonon energies were 37% too low, largely as they leave out the ions beyond the cell.", "light": "Missed. All 16 energies were too low, by 0.45 eV on average (17%; DD-r²SCAN's missed by 12% and HISS's by 11%) and by up to 1.3 in ZnO, though changes over 0.2 eV within a host all had the right sign. Ten widths in GaN were within 11% on average, but their order was unreliable.", "cross_sections": "Missed badly. 30 of 44 got a value. The 16 that release under three times their relaxation energy were off by a median factor of 10, and by up to 10⁵. The other 14 were off by a median factor of about 6,000, and by up to 10¹⁰ or more, nearly all too low, as were all 7 at attractive centres.", "barriers": "Missed. The cross-sections' own had a value for only 11, which missed by 0.02 eV on average, or as much as their size. Of the 16 classical barriers on the curves, 8 were under 0.1 eV, and the rest were 0.12 to 2.3 eV. So a high barrier or a small cross-section here doesn't show that the real capture is slow."}, "known_error": "A random sample, of 69 levels of 25 defects, was repeated in HSE06 in a cell about twice as large, at one k-point. In gaps over 2 eV the levels moved by 0.3% of the gap on average, the relaxation energies by 1.5% of their mean and the barriers by 5% of theirs. In narrower gaps those were 1.3%, 7% and 27%, the last mostly in a few cases. Cross-sections typically moved under twofold, but at worst by over 10⁵ (in Ge). By the later, fuller set of those repeats, about one in nine distances between the minima, and one in seven Huang–Rhys factors, moved by 10% or more. Searching 26 crossings in all coordinates changed their barriers by about 20% of their mean, and lowered 5 by over 0.1 eV. In a small cell, VASP's HSE06 repeated 172 sums of the two relaxation energies to 0.3% of their mean in the wider gaps, and to 0.5% in the narrower. In one more it ended in another electronic state, and was 55% higher. A barrier that rests on an extended curve is rough. Searching 61 defects again, with three times the random moves, found a lower state at 7 of their 183 stable charges (4%).", "definitions": "Q is the mass-weighted distance along the straight line from the higher charge's minimum (x = 0) to the lower's (x = 1). A charge's relaxation energy is its energy at the other's structure above its own minimum. Its phonon energy is from the cell's curvature along Q about that minimum, and its Huang–Rhys factor counts the phonons in its relaxation. A barrier on the curves is the least classical energy at which the two states meet, with the carrier at its band's edge. Tunnelling or a crossing off the line can make a real activation energy far lower, and a repulsive centre's field adds to it. Marcus's is (released − λ)²/4λ, for the mean relaxation energy λ, where the two are within twofold. A capture is inverted if it releases more than the final charge's relaxation energy. Light's energies are vertical ones, between the level and that band's edge. They're given where they lie in the gap and both charges keep the carrier on the defect, and don't show that it glows. A width is at half height, for a Gaussian. It takes one vibration along the line for all those in the cell, and so is narrower than they would give wherever soft and stiff ones both take part. A cross-section is for direct capture by many phonons alone, into one final structure, and is the coefficient over √(3kT/m), with the density-of-states mass. It leaves out capture through excited or hydrogen-like states, other vibrations, Auger capture and light, so a real one can be far larger. The carrier is taken to be in its band, though many oxides trap holes by themselves. A host's atom between the sites, with an empty site beside it, has sometimes just swung aside by about 1 Å, with its bonds whole. A small v is a vacancy.", "band_gap_eV": {"HSE06": 2.54, "DD-r²SCAN": 3.35, "HISS": 3.46, "r²SCAN": 1.26}, "level_above_valence_band_eV": {"HSE06": 1.38, "DD-r²SCAN": 1.93, "HISS": 2.05, "r²SCAN": 0.41}, "distance_between_the_minima_u½Å": {"HSE06": 5.43, "DD-r²SCAN": 5.71, "HISS": 5.63, "r²SCAN": 5.53}, "longest_move_of_an_atom_Å": {"HSE06": 0.36, "DD-r²SCAN": 0.39, "HISS": 0.38, "r²SCAN": 0.36}, "part_of_each_relaxation_energy_from_ions_beyond_the_cell_eV": 0.21, "states": [{"charge": 1, "net_spin_μB": 1, "structure_in_HSE06": "A 4-fold site of O is empty.", "relaxation_is_a_rough_one_from_an_extended_curve_in": "r²SCAN", "relaxation_energy_eV": {"HSE06": 1.08, "DD-r²SCAN": 1.2, "HISS": 1.3, "r²SCAN": 0.83}, "phonon_energy_meV": {"HSE06": 14, "DD-r²SCAN": 14, "HISS": 16, "r²SCAN": 12}, "Huang_Rhys_factor": {"HSE06": 64.0, "DD-r²SCAN": 71.0, "HISS": 73.0, "r²SCAN": 54.0}}, {"charge": 0, "net_spin_μB": 0, "structure_in_HSE06": "A 4-fold site of O is empty.", "relaxation_energy_eV": {"HSE06": 1.1, "DD-r²SCAN": 1.15, "HISS": 1.23, "r²SCAN": 1.0}, "phonon_energy_meV": {"HSE06": 20, "DD-r²SCAN": 19, "HISS": 20, "r²SCAN": 19}, "Huang_Rhys_factor": {"HSE06": 48.0, "DD-r²SCAN": 51.0, "HISS": 54.0, "r²SCAN": 44.0}}], "electron_capture": {"reaction": "v_O(+1) + e⁻ → v_O(0)", "centre": "attractive", "energy_released_eV": {"HSE06": 1.17, "DD-r²SCAN": 1.42, "HISS": 1.41, "r²SCAN": 0.85}, "barrier_rests_on_an_extended_curve_in": "HSE06, DD-r²SCAN and HISS", "barrier_on_the_curves_eV": {"HSE06": 0.0, "DD-r²SCAN": 0.02, "HISS": 0.01, "r²SCAN": 0.01}, "Marcus's_barrier_eV": {"HSE06": 0.0, "DD-r²SCAN": 0.01, "HISS": 0.0, "r²SCAN": 0.0}, "emitted_light_eV": {"HSE06": 0.06, "DD-r²SCAN": 0.26, "HISS": 0.18}, "absorbed_light_that_frees_the_carrier_eV": {"HSE06": 2.25, "DD-r²SCAN": 2.61, "HISS": 2.72}, "doubts_on_the_cross_section": "A value over 1.7e-13 cm² passes what s-wave scattering allows at 300 K, so it only shows that the capture is very fast.", "direct_multiphonon_cross_section_at_300_K_cm²": {"HSE06": 3.9e-12, "DD-r²SCAN": 2.6e-12, "HISS": 3.3e-12, "r²SCAN": 2.6e-12}, "its_range_among_the_hybrids_in_decades": 0.2, "in_HSE06": {"coupling_eV_per_u½Å": 0.11, "coupling_taken_at": "v_O(0)", "Sommerfeld_factor_at_300_K": 8.9, "coefficient_at_300_K_cm³_per_s": 9.2e-05, "cross_section_cm²": {"150 K": 9.2e-12, "450 K": 2.3e-12}, "its_activation_energy_near_300_K_eV": -0.03}}, "hole_capture": {"reaction": "v_O(0) + h⁺ → v_O(+1)", "centre": "neutral", "energy_released_eV": {"HSE06": 1.38, "DD-r²SCAN": 1.93, "HISS": 2.05, "r²SCAN": 0.41}, "barrier_rests_on_an_extended_curve_in": "r²SCAN", "barrier_on_the_curves_eV": {"HSE06": 0.03, "DD-r²SCAN": 0.17, "HISS": 0.14, "r²SCAN": 0.07}, "Marcus's_barrier_eV": {"HSE06": 0.02, "DD-r²SCAN": 0.12, "HISS": 0.12, "r²SCAN": 0.07}, "emitted_light_eV": {"HSE06": 0.29, "DD-r²SCAN": 0.74, "HISS": 0.75}, "its_width_at_0_K_eV": {"DD-r²SCAN": 0.4, "HISS": 0.43}, "absorbed_light_that_frees_the_carrier_eV": {"HSE06": 2.48, "DD-r²SCAN": 3.09, "HISS": 3.28}, "doubts_on_the_cross_section": "The coupling along the line is very weak, as it is where symmetry forbids it, so other vibrations, or a band just past the edge, may carry the capture. In HSE06 and r²SCAN the curves cross close to the minimum at which the coupling was taken, where a coupling that is linear in the move vanishes, so the cross-section may be off tenfold or more, mostly by being too small.", "direct_multiphonon_cross_section_at_300_K_cm²": {"HSE06": 1.7e-19, "DD-r²SCAN": 1.2e-20, "HISS": 1.8e-20, "r²SCAN": 1.4e-19}, "its_range_among_the_hybrids_in_decades": 1.2, "in_HSE06": {"coupling_eV_per_u½Å": 0.0006, "coupling_taken_at": "v_O(0)", "Sommerfeld_factor_at_300_K": 1.0, "coefficient_at_300_K_cm³_per_s": 1.5e-12, "cross_section_cm²": {"150 K": 1.3e-19, "450 K": 1.8e-19}, "its_activation_energy_near_300_K_eV": 0.01}}, "agreement_between_methods": {"the_level_lies": {"in the gap's upper half": "HSE06, DD-r²SCAN and HISS", "in the gap's lower half": "r²SCAN"}, "the_lower_barrier_on_the_curves_is": {"neither, within 0.05 eV or both too high": "HSE06", "the electron's": "DD-r²SCAN, HISS and r²SCAN"}, "the_electron's_capture_is": {"inverted": "HSE06, DD-r²SCAN and HISS", "not inverted": "r²SCAN"}, "the_hole's_capture_is": {"inverted": "HSE06, DD-r²SCAN and HISS", "not inverted": "r²SCAN"}, "range_of_λ_among_the_hybrids_as_percent_of_its_mean": 15}, "atoms_in_HSE06": {"orbital_that_takes_the_carrier": "By Löwdin's projections at x = 0.5 and one k-point, which can make like atoms differ, it has 14% on Zn2 (mostly s), 14% on Zn1 (mostly s), 14% on Zn3 (mostly s) and 13% on Zn4 (mostly s), and 6% on the half of the atoms that is furthest from the defect.", "bonds_and_near_distances_that_change_most_Å_from_+1_to_0": ["Zn4–Zn2 3.423 → 2.884", "Zn3–Zn4 3.423 → 2.890", "Zn4–Zn1 3.421 → 2.889", "O2–Zn4 1.921 → 1.986", "Zn4–O1 1.921 → 1.986", "Zn4–O3 1.921 → 1.986", "Zn3–O6 1.927 → 1.991", "O5–Zn1 1.927 → 1.991", "Zn2–O4 1.927 → 1.990"], "shortest_distances_between_a_vacancy's_neighbours_Å": ["Zn–Zn 3.42 → 2.88 (3.21 in the perfect crystal)", "Zn–Zn 3.40 → 2.91 (3.24 in the perfect crystal)", "Zn–Zn 3.42 → 2.89 (3.21 in the perfect crystal)", "Zn–Zn 3.40 → 2.91 (3.24 in the perfect crystal)", "Zn–Zn 3.42 → 2.89 (3.21 in the perfect crystal)", "Zn–Zn 3.40 → 2.92 (3.24 in the perfect crystal)"], "columns": "atom | place at x = 0, in Å from the defect's middle | move to x = 1, in Å | moments at x = 0 and 1, in μB", "nearest_atoms": ["Zn1 | -1.70 -0.98 0.66 | 0.24 0.14 -0.09 | 0.15 0.00", "Zn2 | 0.00 1.96 0.66 | 0.00 -0.29 -0.10 | 0.15 0.00", "Zn3 | 1.70 -0.98 0.66 | -0.24 0.14 -0.09 | 0.15 0.00", "Zn4 | 0.00 0.00 -2.14 | 0.00 0.00 0.36 | 0.13 0.00", "O1 | 1.62 -0.93 -2.59 | -0.04 0.02 0.02 | 0.02 0.00", "O2 | -1.62 -0.93 -2.59 | 0.04 0.02 0.02 | 0.02 0.00", "O3 | 0.00 1.87 -2.59 | 0.00 -0.05 0.02 | 0.02 0.00", "O4 | 1.61 2.78 -0.01 | -0.03 -0.03 0.01 | 0.02 0.00", "O5 | -3.22 0.00 -0.01 | 0.04 -0.01 0.01 | 0.02 0.00", "O6 | 3.22 0.00 -0.01 | -0.04 -0.01 0.01 | 0.02 0.00"]}, "curves_in_HSE06": {"columns": "x | Q in u½Å | the cell's energy in eV above its own minimum, of v_O(+1) | of v_O(0). Brackets mark a point that the curve leaves out, as one charge's electrons are changing their state there or before it, and a dash one that wasn't obtained.", "points": ["-2.66 | -14.46 | 2.989 | –", "-1.83 | -9.93 | 1.196 | (2.717)", "-0.99 | -5.40 | 0.487 | (1.936)", "-0.42 | -2.29 | 0.115 | (1.412)", "0.00 | 0.00 | 0.000 | 0.895", "0.25 | 1.36 | 0.048 | 0.571", "0.50 | 2.72 | 0.203 | 0.284", "0.75 | 4.08 | 0.475 | 0.079", "1.00 | 5.43 | 0.875 | 0.000", "1.34 | 7.28 | 1.635 | 0.187", "1.60 | 8.67 | (2.219) | 0.640", "1.84 | 10.02 | – | 1.449", "2.08 | 11.29 | – | 2.663"]}, "repeats": {"HSE06_in_72_sites_at_one_k_point": {"level_above_valence_band_eV": 1.38, "distance_u½Å": 5.11, "relaxation_energies_eV": [1.09, 1.1], "barriers_eV": {"electron": 0.0, "hole": 0.02}, "sum_of_that_cell's_own_two_relaxation_energies_at_those_structures_eV": {"HSE06 in our DFT code": 1.675, "HSE06 in VASP 6.6.1, at 600 eV": 1.677, "the RPA on HSE06's orbitals, in our DFT code, for which one k-point is rough, above all in a narrow gap": 1.887}}, "HSE06_in_280_sites_at_one_k_point": {"level_above_valence_band_eV": 1.37, "distance_u½Å": 5.61, "relaxation_energies_eV": [1.09, 1.08], "barriers_eV": {"electron": 0.0, "hole": 0.02}, "cross_sections_at_300_K_cm²": {"electron": 4.5e-12, "hole": 1.3e-18}}, "electron's_barrier_in_HSE06_by_a_search_in_all_coordinates_eV": "0.00, by extrapolation", "hole's_barrier_in_HSE06_by_a_search_in_all_coordinates_eV": "0.03, by extrapolation"}, "host_crystal": {"primitive_cell_Å": ["3.2354 0.0000 0.0000", "-1.6177 2.8020 0.0000", "0.0000 0.0000 5.2115"], "supercell_matrix": [[2, 4, -1], [1, -3, -1], [-4, -3, -1]], "nearest_image_Å": 12.4, "means_over_directions_in_r²SCAN": {"optical_permittivity": 4.36, "static_permittivity": 9.08, "mean_longitudinal_optical_phonon_meV": 70}, "masses_of_one_band_and_valley_in_HSE06": {"electron": {"density_of_states": 0.25, "harmonic_mean": 0.25}, "hole": {"density_of_states": 1.7, "harmonic_mean": 0.7}}}, "notes_on_the_results": {"notes_with_values_in_HSE06_unless_they_name_another_method": ["v_O(+1) is never the lowest charge (a negative U), by at least 0.27 eV: +2 and 0 are equal at 1.65 eV from the valence band's edge."]}, "run_times": ["HSE06 relaxation and search for lower electronic states in our DFT code, 3 runs (139 atoms): 16 to 27 s each on one H200.", "HSE06 in our DFT code: both charges' relaxations, the points of both curves, and the searches for lower electronic states, 3 runs (71 to 279 atoms): 81 to 335 s each on one H200.", "HSE06 relaxation of the perfect supercell, and band edges in the primitive cell, in our DFT code, 3 runs (72 to 280 atoms): 13 to 17 s each on one H200.", "HSE06 electron–phonon couplings with the band edges in our DFT code, 2 runs (139 to 279 atoms): 100 to 325 s each on one H200.", "DD-r²SCAN in our DFT code: both charges' relaxations, the points of both curves, and the searches for lower electronic states (139 atoms): 155 s on one H200.", "DD-r²SCAN relaxation of the perfect supercell, and band edges in the primitive cell, in our DFT code (140 atoms): 17 s on one H200.", "HISS in our DFT code: both charges' relaxations, the points of both curves, and the searches for lower electronic states (139 atoms): 174 s on one H200.", "HISS relaxation of the perfect supercell, and band edges in the primitive cell, in our DFT code (140 atoms): 26 s on one H200.", "r²SCAN in our DFT code: both charges' relaxations, the points of both curves, and the searches for lower electronic states (139 atoms): 471 s on 32 vCPUs (AMD EPYC).", "r²SCAN relaxation of the perfect supercell, and band edges in the primitive cell, in our DFT code (140 atoms): 12 s on 32 vCPUs (AMD EPYC).", "HSE06 search for the two states' crossing in all coordinates, in our DFT code, 2 runs (139 atoms): 177 to 190 s each on one H200.", "two points in the RPA on HSE06's orbitals in our DFT code, in the small cell, 2 runs (71 atoms): 107 to 179 s each on one H200."]}